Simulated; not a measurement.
{"step": "CH3CHCH2* → CH2CHCH2* + H*", "covered_by": "Si*, 14 in the cell, or 13.4 a nm²", "face": "δ-Ni₂Si(100)", "about": "Part of a network of reactions for the thermal atomic layer deposition of Ni2Si on itself. The slab was cut from the crystal at rev-vdW-DF2's lattice (a = 5.016, b = 3.715, c = 7.040 Å), and is 6.9 Å thick, with its lowest 44% of atoms held and Ni outermost. In rev-vdW-DF2 it had the lowest surface energy, by only 1 to 3%, of 57 endings of 9 low-index faces that aren't polar, each in its smallest cell, at chemical potentials midway between those of the film's equilibria with its two neighbouring solids. In rev-vdW-DF2's tests of this slab with Cl, CO and an adatom, a finer k-mesh than the energies' moved an energy of adsorption by up to 0.007 eV (0.5%), a wider cell (where the site was the same) by 0.009 eV (0.7%), and more held layers by 0.07 eV (5.0%), where the percentages are of those energies' mean size. The film is taken to be this form of the crystal, though it may grow in another, or be amorphous.", "method": "Plane-wave PAW DFT in our DFT code. rev-vdW-DF2 made the structures and vibrations, from starts that learned potentials proposed, and r²SCAN+rVV10, optB88-vdW and RPBE are single points on those structures. optB88-vdW is close kin to rev-vdW-DF2, so their agreement shows little. RPBE has no dispersion, so it binds large fragments too weakly, to the slab and to each other. A star marks what is adsorbed. Energies are electronic, with no zero-point energy unless they say so. PET-MAD ran with D3 dispersion. The slab is Ni48Si24, with its lowest 32 atoms held, in a cell of 1.05 nm² by 25 Å, with a dipole correction. Its k-mesh is 2×2 shifted for structures and 3×3 for energies, which are extrapolated from a Gaussian smearing of 0.2 eV. Each energy had a search for lower electronic states. rev-vdW-DF2's also tested for a magnet, and the other methods have spin only where it found one. In a bond or a structure the slab's atoms are marked (s) and the layer's (l), and z is from the slab's highest atom under the layer alone. Atoms count as bonded within 1.22 times the sum of their covalent radii plus 0.1 Å, and hollows of different stacking aren't told apart. Wavenumbers are with the slab held still, so by the reduced mass the stretch of a bond to one of its atoms is too low, by up to about half where that atom is much the lighter. The layer is held still too, so the stretch of a heavy atom's bond to one of its light atoms can be several times too low. The layer serves as the surface. Its atoms stay near their places in the lowest arrangement found in which all touch the slab, and none of the slab's moves by over about 1.8 Å. Each energy is taken against that layer alone. Whatever the equation names is added to the whole layer. Whether such a layer would form, or last at a process's temperature, isn't tested here. Each reactant and product is at its lowest found, in a cell of its own with the whole layer.", "the_layer_alone_in_rev-vdW-DF2": {"copies_by_their_bonds": {"Si to 2 Ni": 4, "Si to 3 Ni and 2 Si": 4, "Si to 2 Ni and 1 Si": 2, "Si to 3 Ni and 1 Si": 2, "Si to 1 Ni": 2}, "contacts_of_bonding_length_between_copies": {"Si–Si": 18}}, "search": "The learned potential PET-MAD began 18 scans and 40 guesses with the bonds half made, and refined the lowest. DFT tried 2 of its lowest paths, and a lower one may exist. Moves between sites are taken to be faster than the step.", "known_errors": ["Against 15 barriers of small molecules on Ru, Rh, Ir and NiAl, derived from measurements (three are those of functionals that match molecular beams, one of them RPBE), the mean absolute error was 0.41 eV (46% of the mean size) in rev-vdW-DF2, 0.50 (55%) in r²SCAN+rVV10, 0.35 (39%) in optB88-vdW and 0.16 (18%) in RPBE. On average rev-vdW-DF2 put the 7 from the gas 0.56 eV (77%) too low, the 5 splittings on the surface 0.29 eV (31%) too low and the 3 recombinations 0.28 eV (22%) too high. In rev-vdW-DF2, 29 differences between them of over 0.2 eV (0.87 on average) were 58% off, and 86% had the right sign. So rev-vdW-DF2 missed our pass mark (0.2 eV and 25%, with differences under 50% off and 85% right in sign). RPBE met it. Trends between faces are barely tested. No measured case had a halogen, a precursor or a large ligand, or was on Mo or a silicide.", "That check is of clean faces. Among spectators only two values were checked, water's binding among O on Ru and CO's barrier to burning among O on Rh (with 0.44 of a layer, against the measured 0.5), and the mean absolute error was 0.18 eV (20% of the mean size) in rev-vdW-DF2, 0.33 (37%) in r²SCAN+rVV10, 0.18 (21%) in optB88-vdW and 0.27 (30%) in RPBE. These are too few for a pass.", "A lower arrangement may exist. A fragment that is no step's reactant has seldom had such a start.", "Of 161 random states and tops on covered faces, a search twice as long from another seed found one lower by over 0.1 eV for 29 (18%), by 1.12 eV at most, and only a higher one for 25. It found one for 1 of the 2 that had none.", "In 14 random cases with no spin in the narrower cells, VASP's r²SCAN+rVV10 gave the saddles' heights over their two ends within 0.008 eV of this program's on average (1.0% of their mean size), and 0.04 eV at worst."], "outcome": "The top is a saddle that was converged on DFT's forces, with a negative curvature along its mode. DFT relaxations from its two sides gave the structures before and after it. Those could stop at 0.05 eV/Å, so either may be a shelf and no true minimum.", "top_above_the_reactants_eV": {"covered": {"rev-vdW-DF2": 1.41, "r²SCAN+rVV10": 1.43, "optB88-vdW": 1.52, "RPBE": 1.37, "range": "0.15 eV, 10% of their mean size (0.11 eV without RPBE)"}, "clean": {"rev-vdW-DF2": 0.67, "r²SCAN+rVV10": 0.64, "optB88-vdW": 0.78, "RPBE": 0.82}}, "top_above_the_free_molecule_eV": {"covered": {"rev-vdW-DF2": -0.36, "r²SCAN+rVV10": -0.64, "optB88-vdW": -0.3, "RPBE": 0.38, "range": "1.02 eV, 243% of their mean size (0.34 eV without RPBE)", "signs": "differ, but only by RPBE's"}, "clean": {"rev-vdW-DF2": -0.71, "r²SCAN+rVV10": -0.91, "optB88-vdW": -0.59, "RPBE": 0.2}}, "top_above_the_products_eV": {"covered": {"rev-vdW-DF2": 1.47, "r²SCAN+rVV10": 1.81, "optB88-vdW": 1.43, "RPBE": 1.33, "range": "0.48 eV, 32% of their mean size (0.38 eV without RPBE)"}, "clean": {"rev-vdW-DF2": 0.45, "r²SCAN+rVV10": 0.44, "optB88-vdW": 0.48, "RPBE": 0.48}}, "reaction_energy_eV": {"covered": {"rev-vdW-DF2": -0.05, "r²SCAN+rVV10": -0.38, "optB88-vdW": 0.09, "RPBE": 0.04, "range": "0.47 eV, 336% of their mean size (0.47 eV without RPBE)", "signs": "differ"}, "clean": {"rev-vdW-DF2": 0.22, "r²SCAN+rVV10": 0.21, "optB88-vdW": 0.3, "RPBE": 0.34}}, "rise_of_the_top_from_the_clean_face_eV": {"rev-vdW-DF2": 0.34, "r²SCAN+rVV10": 0.27, "optB88-vdW": 0.29, "RPBE": 0.18, "range": "0.16 eV, 59% of their mean size (0.07 eV without RPBE)", "signs": "agree"}, "rates": {"about": "By transition-state theory, at kT/h over the highest in free energy of the top and the two sides, with no tunnelling, diffusion or count of equivalent paths. Where two fragments meet, a constant is per site, and is to be multiplied by both coverages. The adsorbate's atoms vibrate harmonically on a rigid slab, with imaginary modes and those under 50 cm⁻¹ raised to that, which understates the entropy of what is loosely bound. They leave out the layer's own vibrations and the entropy of its arrangements.", "°C": [200, 300, 400], "forward": {"rev-vdW-DF2_zero_point_change_to_the_top_eV": -0.18, "rev-vdW-DF2_prefactor_over_the_top_at_300_°C_per_s": "1.5e+13", "log10_rate_constant_per_s": {"rev-vdW-DF2": [-0.1, 2.3, 4.0], "r²SCAN+rVV10": [-0.2, 2.2, 3.9], "optB88-vdW": [-1.2, 1.3, 3.2], "RPBE": [0.3, 2.7, 4.3], "range": [1.5, 1.4, 1.1], "range_without_RPBE": [1.1, 1.0, 0.8]}}, "backward": {"rev-vdW-DF2_zero_point_change_to_the_top_eV": -0.08, "rev-vdW-DF2_prefactor_over_the_top_at_300_°C_per_s": "7.9e+13", "log10_rate_constant_per_s": {"rev-vdW-DF2": [-1.0, 1.7, 3.6], "r²SCAN+rVV10": [-4.6, -1.3, 1.0], "optB88-vdW": [-0.6, 2.0, 3.9], "RPBE": [0.4, 2.8, 4.6], "range": [5.0, 4.1, 3.6], "range_without_RPBE": [4.0, 3.3, 2.9]}}, "from_the_gas": {"about": "Of an ideal gas that is trapped at every collision, and then either leaves or takes this step, on 15 sites a nm².", "collisions_per_site_and_s_at_10_Pa": [12000.0, 11000.0, 10000.0], "log10_chance_per_collision": {"rev-vdW-DF2": [-0.3, -0.9, -1.3], "r²SCAN+rVV10": [0.0, 0.0, -0.1], "optB88-vdW": [-0.8, -1.4, -1.8], "RPBE": [-8.0, -7.3, -6.9], "range": [8.0, 7.3, 6.8], "range_without_RPBE": [0.8, 1.4, 1.7]}}}, "in_rev-vdW-DF2": {"apart": {"CH3CHCH2*": "C to 1 Si (×2)", "CH2CHCH2*": "C to 1 Si (×3)", "H*": "H to 1 Si"}, "along_the_path": {"before": {"eV_against_the_top_on_the_structures_mesh": -0.91, "parting_C6–H8_Å": 1.1, "bonded": "C to 1 Si (×2)"}, "top": {"eV_against_the_top_on_the_structures_mesh": 0.0, "parting_C6–H8_Å": 1.39, "bonded": "C to 1 Si; H to 1 Si"}, "after": {"eV_against_the_top_on_the_structures_mesh": -0.81, "parting_C6–H8_Å": 3.28, "bonded": "C to 1 Si; H to 1 Si"}}, "at_the_top": {"bonds_to_the_slab_Å": {"C1–Si(l)": [1.96], "H8–Si(l)": [1.75]}, "own_bonds_Å": {"C1–H2": 1.1, "C1–H3": 1.1, "C1–C4": 1.47, "C4–H5": 1.09, "C4–C6": 1.4, "C6–H7": 1.09, "C6–H8": 1.39, "C6–H9": 1.1}, "bader_charge_e": -0.67, "bader_charges_e": {"C1": -0.57, "H2": 0.04, "H3": 0.03, "C4": -0.05, "H5": 0.03, "C6": -0.06, "H7": 0.05, "H8": -0.17, "H9": 0.04}, "work_function_eV": {"the_layer_alone": 4.92, "with_it": 4.44}, "wavenumbers_cm-1": "966i 79 115 151 232 359 416 474 607 728 771 911 942 969 1021 1133 1172 1222 1292 1373 1409 1490 2942 2983 3010 3044 3079", "structure_Å": "C1 0.00 0.00 3.27; H2 -0.72 0.83 3.23; H3 -0.36 -0.79 3.95; C4 1.39 0.39 3.50; H5 1.72 1.37 3.12; C6 2.36 -0.52 3.96; H7 3.37 -0.14 4.15; H8 2.64 -1.44 2.95; H9 2.02 -1.29 4.66; Si(l) 0.13 -0.81 1.49; Si(l) 2.02 -2.34 1.59"}}, "doubts": ["Some of these results are doubtful; see the notes after them."], "notes_on_the_results": {"doubts": ["CH3CHCH2* moves an atom of the slab or the layer by 0.76 Å, so it doesn't simply lie on the face as that was cut.", "H* moves an atom of the slab or the layer by 0.86 Å, so it doesn't simply lie on the face as that was cut.", "The top moves an atom of the slab or the layer by 0.8 Å, so it doesn't simply lie on the face as that was cut."]}, "run_times": ["a search for a fragment's layers with the learned potential PET-MAD (97 atoms): 3,870 s on 16 vCPUs (AMD EPYC).", "anneals by molecular dynamics, and relaxations with a learned potential, and not DFT (86 atoms): 100 s on one shared H100.", "relaxations with a learned potential, and not DFT (86 atoms): 1 s on one shared H100.", "rev-vdW-DF2 relaxation of a slab in our DFT code, 5 runs (86 atoms): 54 to 94 s each on 16 vCPUs (AMD EPYC).", "rev-vdW-DF2 single point on a slab in our DFT code, with a search for lower electronic states, 4 runs (86 to 95 atoms): 45 to 583 s each on 16 vCPUs (AMD EPYC, Intel Xeon).", "a search for a fragment's poses with the learned potential PET-MAD (95 atoms): 655 s on 16 vCPUs (Intel Xeon).", "a search for a step's saddles with the learned potential PET-MAD (95 atoms): 1,184 s on 16 vCPUs (AMD EPYC).", "rev-vdW-DF2 search for a saddle and its ends in our DFT code, with the learned potential PET-MAD choosing the steps (95 atoms): 1,019 s on 16 vCPUs (AMD EPYC).", "r²SCAN+rVV10 single point on a slab in our DFT code, with a search for lower electronic states, 2 runs (86 to 95 atoms): 115 to 334 s each on 16 vCPUs (AMD EPYC, Intel Xeon).", "optB88-vdW single point on a slab in our DFT code, with a search for lower electronic states, 2 runs (86 to 95 atoms): 60 to 66 s each on 16 vCPUs (AMD EPYC, Intel Xeon).", "RPBE single point on a slab in our DFT code, with a search for lower electronic states, 2 runs (86 to 95 atoms): 58 to 109 s each on 16 vCPUs (AMD EPYC, Intel Xeon).", "rev-vdW-DF2 force constants of an adsorbate by finite differences in our DFT code, 2 runs (95 atoms): 503 to 628 s each on 16 vCPUs (Intel Xeon)."]}